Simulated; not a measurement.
{"formula": "Zr4N", "space_group": "Cmce", "property": "surface energy and work function", "of": {"face": "(0 0 1)", "termination": "half a plane of N, with Zr at 1.21 Å beneath it as cut"}, "method": {"name": "r²SCAN on a slab", "program": "dft", "known_error": "In our r²SCAN tests, work functions were 0.2 eV too low on average and up to 0.7 (37 faces of 16 crystals), and five elements' mean surface energies within 21% of measurement; compounds' are untested."}, "notes": ["The surface stress is rough: in our test on one face of a metal, it went from 0.8 to 1.9 N/m with the mesh and the thickness.", "The cut leaves half of one plane on each side, and a face that ends in a whole plane can have very different values.", "The cut breaks 32.3 Zr–Zr (3.11 to 3.36 Å) and 8.1 Zr–N (2.24 to 2.27 Å) bonds per nm², for the two new faces together.", "The slab is bare and stoichiometric. A learned potential (PET-OMat) chose its cut and starting positions, from which r²SCAN relaxed it. A reconstruction may have been missed, and no other thickness was tried."], "structure": {"cell": {"a": 6.465, "b": 11.485, "c": 5.259}, "sites": [["Zr", "8e", 0.25, 0.0726, 0.25], ["Zr", "8f", 0, 0.1668, 0.77], ["N", "4a", 0, 0, 0]], "relaxed_in": "r²SCAN", "starting_structure": "a calculated one from the Alexandria database", "slab": {"atoms": 60, "thickness_A": 15.8, "surface_cell": {"a": 6.59, "b": 11.27, "gamma": 88.7}}}, "values": {"surface_energy_J_per_m2": 2.05, "work_function_eV": 4.24, "tensile_surface_stress_averaged_over_directions_N_per_m": 1.0, "outer_atoms_move_out_from_slab_middle_A": {"N": -0.38}}, "ground_state": {"method": "r²SCAN", "program": "dft", "energy_above_hull_meV_per_atom": 0, "magnetic_order": "none"}, "notes_on_the_results": {"notes": ["Another cut of this face gives 2.05 J/m², as the mean of its two sides."]}, "run_times": {"this_property": ["The learned potential PET-OMat, first guess at the structure, which DFT may not use (10 atoms): 14 s on 4 vCPUs (AMD EPYC).", "The learned potential PET-OMat, screening and relaxations of candidate slabs, 3 runs (at most 112 atoms): from 30 s (1 face) to 6.9 min (12 faces) on 16 vCPUs (AMD EPYC), summing to 8.4 min.", "r²SCAN relaxation in a fixed cell (30 atoms, 42 k-points, cell with vacuum, 5 steps): 65 s on 4 vCPUs (Intel Xeon 6975P-C).", "r²SCAN relaxation in a fixed cell, 4 runs (cell with vacuum): from 45 s (30 atoms, 36 k-points, 5 steps) to 2.8 min (60 atoms, 25 k-points, 8 steps) on 16 vCPUs (AMD EPYC), summing to 7.5 min.", "r²SCAN single point, 2 runs: 56 s (30 atoms, 99 k-points, cell with vacuum) and 81 s (20 atoms, 588 k-points) on 4 vCPUs (AMD EPYC).", "r²SCAN single point, 7 runs: from 13 s (10 atoms, 1,053 k-points) to 2.1 min (60 atoms, 49 k-points, cell with vacuum) on 16 vCPUs (AMD EPYC), summing to 6.8 min.", "r²SCAN single point (10 atoms, 1,188 k-points): 60 s on 4 vCPUs (Intel Xeon 6975P-C).", "Together these used 6.4 vCPU-hours.", "These runs were for 5 cuts of its faces together."]}}